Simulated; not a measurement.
{"property": "energy of a planar fault", "host": "ZnS", "host_structure": "wurtzite", "fault": "extrinsic stacking fault on (0 0 0 1)", "series": ["The extrinsic stacking fault on (0 0 0 1) in wurtzite crystals", "Planar faults in wurtzite ZnS"], "definition": "The energy is the excess over the perfect crystal, for each unit of the fault's area. A negative energy means that the faulted crystal lies below the perfect one.", "method": "r²SCAN, with plane waves and PAW, in a periodic cell of 34 atoms with no vacuum, and one fault in its 53 Å. The stacking defines the structure, so none was searched for. The atoms and the cell relaxed along the normal, keeping the threefold symmetry. The plane waves faded out smoothly about a cutoff of 360 eV, with Gaussian smearing of 0.01 eV, and energies are taken to zero width. It was relaxed on 7×7×1 k-points, and its energy is on 12×12×1. The DFT code's search for lower electronic states ran on each final structure, and included magnetic ones. HSE06, PBEsol and LDA repeated it as single points on r²SCAN's structures, at 300, 300 and 300 eV. The structures were scaled by 0.994 for PBEsol and 0.983 for LDA, which brings the pure host to that functional's own volume. HSE06 took the coarser mesh, and its energies add r²SCAN's change from that to the finer one. TASK gave band edges alone. There is no spin–orbit coupling, and no vibration or temperature. Neighbours are listed out to 2.85 Å, or to 1.22 times the nearest one's distance if that is more.", "known_errors": "Against measured intrinsic, I2 and single Shockley faults in 20 semiconductors, the median error was 10% (6 mJ/m²) in r²SCAN, 11% in HSE06, 18% in PBEsol and 29% in LDA. r²SCAN missed by a factor of 1.7 to 4.6 in ZnO, where it was low, and in GaN, InN, BeO, ZnS and ZnSe, where it was high. Other stackings' energies weren't checked. Cells half as long again moved 14 faults' energies by 1.2 mJ/m² (0.5%) on average, and at most by 9 (2.5%).", "fault_energy_mJ_per_m2": {"r2SCAN": -19.6, "HSE06": -9.6, "PBEsol": -20.6, "LDA": -26.4}, "agreement": "The methods agree on the sign. They span 16.8, or 88% of their mean size.", "band_edges": {"about": "These are one-electron levels of the repeated cell, with no exciton. Each shift is from the perfect crystal's edge, aligned by the atoms' potentials midway between faults, and a narrowing over the gap means that the bands overlap. r²SCAN looked for the edges at the crystal's valleys and along lines of the plane's zone, and the other functionals took its best k-points, which are in the cell's first two reciprocal vectors. A share is a level's within 9 Å of a fault's middle, where 35% of the atoms lie. A level that the fault binds weakly or repels depends on the faults' spacing, and on the field that their steps of potential leave between them. A shift away from the gap comes from the repetition, and a lone fault has none. Against 12 measured falls of an exciton's energy at stacking faults, HSE06's narrowing had a median error of 23% (0.03 eV). It was within 15% for six of seven faults in 4H-SiC and 78% too large for the (4,1) fault, and 31 to 52% too small in GaN, ZnO and GaAs. Other boundaries' levels weren't checked. Cells half as long again moved five narrowings by 0.02 eV (14%) on average, and more than doubled 3C-SiC's, which is polar.", "HSE06": {"perfect_gap_eV": 3.443, "narrowing_eV": 0.018, "last_filled_level": {"shift_eV": -0.001, "share_near_a_fault": 0.25, "k_in_the_plane": [0.0, 0.0]}, "first_empty_level": {"shift_eV": -0.02, "share_near_a_fault": 0.44, "k_in_the_plane": [0.0, 0.0]}}, "r2SCAN": {"perfect_gap_eV": 2.784, "narrowing_eV": 0.019, "last_filled_level": {"shift_eV": -0.001, "share_near_a_fault": 0.27, "k_in_the_plane": [0.0, 0.0]}, "first_empty_level": {"shift_eV": -0.02, "share_near_a_fault": 0.45, "k_in_the_plane": [0.0, 0.0]}}, "TASK": {"perfect_gap_eV": 4.0, "narrowing_eV": 0.032, "last_filled_level": {"shift_eV": 0.001, "share_near_a_fault": 0.3, "k_in_the_plane": [0.0, 0.0]}, "first_empty_level": {"shift_eV": -0.031, "share_near_a_fault": 0.51, "k_in_the_plane": [0.0, 0.0]}}, "agreement_on_the_narrowing": "The methods agree on the sign. They span 0.014, or 61% of their mean size."}, "rise_in_an_electron's_potential_energy_across_the_fault_towards_the_cation_face_eV": {"r2SCAN": -0.032, "HSE06": -0.042, "PBEsol": -0.024, "LDA": -0.011}, "at_the_fault_r2SCAN": {"energy_for_each_cell_of_the_plane_meV": -15.4, "area_of_that_cell_ang2": 12.55, "on_the_coarser_mesh_mJ_per_m2": -19.6, "expansion_along_the_normal_ang": -0.026, "before_relaxing_mJ_per_m2": -19.1, "layers_by_cubic_or_hexagonal_stacking": "hhhhhhhccchhhhhhh", "nearest_inequivalent_atoms": [{"element": "S", "height_ang": -5.06, "stacking": "hexagonal", "neighbours_ang": "3 Zn at 2.333, 1 Zn at 2.338", "bader_charge_e": -0.97}, {"element": "Zn", "height_ang": -4.28, "stacking": "cubic", "neighbours_ang": "4 S at 2.333", "bader_charge_e": 0.97}, {"element": "S", "height_ang": -1.95, "stacking": "cubic", "neighbours_ang": "4 Zn at 2.333", "bader_charge_e": -0.97}, {"element": "Zn", "height_ang": -1.17, "stacking": "cubic", "neighbours_ang": "4 S at 2.333", "bader_charge_e": 0.97}, {"element": "S", "height_ang": 1.17, "stacking": "cubic", "neighbours_ang": "4 Zn at 2.333", "bader_charge_e": -0.97}, {"element": "Zn", "height_ang": 1.94, "stacking": "cubic", "neighbours_ang": "4 S at 2.333", "bader_charge_e": 0.97}, {"element": "S", "height_ang": 4.28, "stacking": "cubic", "neighbours_ang": "4 Zn at 2.334", "bader_charge_e": -0.97}, {"element": "Zn", "height_ang": 5.06, "stacking": "hexagonal", "neighbours_ang": "4 S at 2.335", "bader_charge_e": 0.97}]}, "perfect_crystal_r2SCAN": {"space_group": "P6_3mc (186)", "unstrained_cell_to_which_the_indices_refer": {"a_ang": 3.807, "b_ang": 3.807, "c_ang": 6.246, "alpha": 90.0, "beta": 90.0, "gamma": 120.0}, "bulk_modulus_at_fixed_shape_and_sites_GPa": 78, "unstrained_gap_eV": 2.78, "atoms": [{"element": "S", "neighbours_ang": "4 Zn at 2.335", "bader_charge_e": -0.98}, {"element": "Zn", "neighbours_ang": "4 S at 2.335", "bader_charge_e": 0.98}]}, "structure_r2SCAN": {"space_group": "P3m1 (156)", "cell_ang": [[3.807, 0.0, 0.0], [1.903, 3.297, 0.0], [0.0, 0.0, 53.067]], "atoms_ang": ["Zn 0.000 0.000 0.014", "S 0.000 0.000 2.351", "Zn 1.903 1.099 3.137", "S 1.903 1.099 5.474", "Zn 0.000 0.000 6.260", "S 0.000 0.000 8.598", "Zn 1.903 1.099 9.383", "S 1.903 1.099 11.721", "Zn 0.000 0.000 12.506", "S 0.000 0.000 14.844", "Zn 1.903 1.099 15.630", "S 1.903 1.099 17.967", "Zn 0.000 0.000 18.753", "S 0.000 0.000 21.091", "Zn 1.903 1.099 21.872", "S 1.903 1.099 24.205", "Zn 3.807 2.198 24.985", "S 3.807 2.198 27.319", "Zn 0.000 0.000 28.099", "S 0.000 0.000 30.433", "Zn 1.903 1.099 31.218", "S 1.903 1.099 33.556", "Zn 0.000 0.000 34.341", "S 0.000 0.000 36.679", "Zn 1.903 1.099 37.464", "S 1.903 1.099 39.802", "Zn 0.000 0.000 40.588", "S 0.000 0.000 42.925", "Zn 1.903 1.099 43.711", "S 1.903 1.099 46.048", "Zn 0.000 0.000 46.834", "S 0.000 0.000 49.172", "Zn 1.903 1.099 49.957", "S 1.903 1.099 52.295"]}, "run_times": ["r²SCAN relaxation of the perfect crystal, in the DFT code (4 atoms): 10 s on 8 vCPUs (AMD EPYC).", "r²SCAN relaxation of a fault, with single points of it and of the perfect crystal, in the DFT code (34 atoms): 62 s on 16 vCPUs (AMD EPYC).", "HSE06 single points on r²SCAN's structures, in the DFT code (32 atoms): 19 s on one H200.", "PBEsol search for the perfect crystal's volume, in the DFT code (4 atoms): 4 s on 8 vCPUs (AMD EPYC).", "PBEsol single points on r²SCAN's structures, in the DFT code (34 atoms): 27 s on 16 vCPUs (AMD EPYC).", "LDA search for the perfect crystal's volume, in the DFT code (4 atoms): 4 s on 8 vCPUs (AMD EPYC).", "LDA single points on r²SCAN's structures, in the DFT code (34 atoms): 19 s on 16 vCPUs (AMD EPYC).", "TASK single points on r²SCAN's structures, in the DFT code (34 atoms): 61 s on 16 vCPUs (AMD EPYC)."]}